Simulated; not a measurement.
{"formula": "Ca2ZnN2", "space_group": "I4/mmm", "property": "point defect", "of": {"defect": "C on N's site"}, "method": {"name": "r²SCAN supercell at one k-point, searched from several starting structures in PBEsol, corrected for its size, and set against HSE06's band edges", "program": "VASP 6.6.1, with our DFT code for the band edges and the permittivity, and pydefect 0.10.1 for the correction", "known_error": "Twenty-four acceptors' levels were 0.26 eV from measured ones on average, and mostly too deep; formation energies were 0.5 eV off for Schottky and Frenkel pairs, nearly all in halides, and a like calculation of neutral oxygen vacancies was 0.8 eV off."}, "notes": ["Charges from +1 to −1 were calculated, in a supercell of 60 atoms whose images lie 10.1 Å apart. There, at one mean-value k-point, away from Γ, VASP relaxed ten defect structures with PBEsol, and then, with r²SCAN, the best at each charge that the defect held. A relaxation stops, often at its first step in the second functional, once it is predicted to gain under 4 meV more in the first or 8 meV in the second, and that gain is counted. One that runs out of steps may have up to 50 meV left. The size correction (after Kumagai and Oba) uses a static permittivity of 14.0 to 14.1 by axis.", "N₂ is taken as no richer than at 1000 K and 1 bar, and all else is at 0 K.", "Each charge's spin was chosen at a k-point that splits degenerate levels, and in PBEsol unless another came close there, so a higher one may be the true one. Only the nearest neighbours are listed, so longer bonds may be left out."], "structure": {"cell": {"a": 3.571, "c": 12.503}, "sites": [["Ca", "4e", 0, 0, 0.3369], ["Zn", "2a", 0, 0, 0], ["N", "4e", 0, 0, 0.1456]], "relaxed_in": "r²SCAN", "starting_structure": "a measured one from the Crystallography Open Database"}, "values": {"host_band_gap_eV": 1.65, "stable_charges": [1, 0, -1], "transition_levels": [{"charges": "+1/0", "above_valence_band_eV": 0.52, "below_conduction_band_eV": 1.13}, {"charges": "0/-1", "above_valence_band_eV": 1.0, "below_conduction_band_eV": 0.65}], "formation_energy_with_fermi_level_at_valence_band_top_eV": {"+1": 2.19, "0": 2.7, "-1": 3.71}, "formation_energy_with_fermi_level_in_mid_gap_eV": 2.7, "growth_for_these_energies": {"favours_the_defect": "most", "chemical_potentials_from_elements_at_0_K_eV": {"C": -0.78, "N": -1.46}, "in_equilibrium_with": ["solid Ca₂N from the Materials Project", "solid CaZn₅ from the Materials Project", "solid Ca₄(CN₂)N₂ from the Materials Project"]}, "unpaired_electrons": {"+1": 2, "0": 1, "-1": 0}, "capture_of_a_carrier": {"charge_before": -1, "captures": "hole", "zero_phonon_line_eV": 1.0, "relaxation_energy_eV": 0.35, "mean_phonon_energy_meV": 49, "huang_rhys_factor": 7.2, "classical_barrier_to_nonradiative_capture_eV": 0.3, "emission_peak_if_radiative_eV": 0.65, "emission_width_at_300_K_eV": 0.36}}, "ground_state": {"method": "r²SCAN", "program": "our DFT code", "energy_above_hull_meV_per_atom": 0, "magnetic_order": "none"}, "notes_on_the_results": {"notes": ["Aligned by the mean electrostatic potential, HSE06's valence-band top lies 0.48 eV below r²SCAN's, and its conduction-band bottom 0.15 eV above r²SCAN's, whose gap is 1.01 eV with the supercell's settings. Unless it is said below, a deep level stays put while those edges move, so its depth changes by that edge's shift.", "At a charge of −1, it has 1 Zn at 1.83 Å and 5 Ca at 2.53 to 2.56 Å, where N had 1 Zn at 1.82 Å and 5 Ca at 2.39 to 2.53 Å. At a charge of 0, with one unpaired electron and 56% of the atoms' spin on one C, it has 1 Zn at 1.86 Å and 5 Ca at 2.54 to 2.61 Å, where N had 1 Zn at 1.82 Å and 5 Ca at 2.39 to 2.53 Å. At a charge of +1, with two unpaired electrons and 49% of the atoms' spin on one C, it has 1 Zn at 1.87 Å and 5 Ca at 2.56 to 2.65 Å, where N had 1 Zn at 1.82 Å and 5 Ca at 2.39 to 2.53 Å.", "At a charge of −1 the defect can capture a hole from the valence-band top, which frees 1.00 eV. The atoms then move, by 1.4 amu^½ Å in mass-weighted distance, and give 0.35 eV to phonons, so the emission peaks at 0.65 eV. Of that relaxation, 0.19 eV is the correction for the cell's size, mostly for the ions' polarisation beyond it. The motion and its forces are only those within the cell. By the forces that set off that motion, the phonons' mean energy is 49 meV, and so the Huang–Rhys factor is 7.2. That makes the band 0.31 eV wide at half its height in the cold, and 0.36 eV at 300 K. The two states' parabolas cross 0.30 eV up, which is the classical barrier to capture without light. Any error in HSE06's gap passes into these energies. Stiff modes rule the phonons' mean energy, so the Huang–Rhys factor is a lower bound. In our tests in GaN, this method's emission peaks were 0.15 to 0.9 eV too low.", "The remaining notes are on the crystal's structure and ground state.", "At its size, the gap in r²SCAN is typically 20 to 40% too narrow, by our tests, and can be under half the real one."]}, "run_times": {"this_property": ["Our DFT code, r²SCAN single point (5 atoms, 147 k-points): 5 s on 4 vCPUs (AMD EPYC).", "Our DFT code, HSE06 single point with band energies (5 atoms, 243 k-points, bands at 4 k-points): 34 s on 16 vCPUs (AMD EPYC).", "Our DFT code, r²SCAN single point with band energies (5 atoms, 243 k-points, bands at 4 k-points): 5 s on 4 vCPUs (AMD EPYC).", "Our DFT code, r²SCAN DFPT Γ-point phonons, permittivity and Born charges with their ground state (5 atoms, 288 k-points, further k-points of its own for the field's response): 30 s on 4 vCPUs (Intel Xeon 6975P-C).", "pydefect, finite-size charge corrections, 16 runs: 2 to 4 s each on 4 vCPUs, summing to 40 s.", "Its runs, timed or not, include those on the perfect crystal, and any on an element, but not those behind its hull of competing phases."]}}